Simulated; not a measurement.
{"formula": "CsPO3", "space_group": "Pnma", "property": "Seebeck coefficient against doping and temperature", "of": {"carriers": "holes"}, "method": {"name": "Boltzmann equation at a constant relaxation time, on r²SCAN's bands with spin–orbit coupling", "program": "The DFT code and BoltzTraP2 26.3.1", "known_error": "In our only tests with gaps over 1 eV in r²SCAN, on three oxides and TiCoSb, whose gaps reach 2.2 eV, it fell short of all 14 measured coefficients, typically by a third. Our checks add no k-points between the lines that a note describes, so a value can occasionally be off by several times what they show, above all where many bands cross near an edge, as in a supercell."}, "notes": ["Each mass is that of one parabolic band with as many holes and the same conductivity or Seebeck coefficient.", "The values without an axis are for grains of all orientations side by side.", "While one sign of carrier conducts, the coefficient depends on how the relaxation time changes with energy, and not on its length. The second set of values has scattering in proportion to the density of states, which in doped crystals missed measurements by more, nearly always falling short, and sometimes had the wrong sign.", "Doping only moves the Fermi level in the static crystal's bands, which is crude at 10²¹ per cm³. Phonon drag and polarons are left out, and whether the crystal can be so doped or so heated isn't calculated.", "The remaining notes are on the crystal's structure and ground state.", "The gap in r²SCAN is typically 20 to 30% too narrow, by our tests."], "caution": "Some of these results are doubtful; see the notes after them.", "structure": {"cell": {"a": 4.588, "b": 6.522, "c": 13.247}, "sites": [["Cs", "4c", 0.2164, 0.25, 0.0969], ["P", "4c", 0.334, 0.25, 0.8219], ["O", "4c", 0.1724, 0.25, 0.7137], ["O", "8d", 0.2212, 0.5531, 0.3753]], "relaxed_in": "r²SCAN", "starting_structure": "a calculated one from the Materials Cloud three-dimensional crystals database, as copied in the data set Massive Atomic Diversity"}, "values": {"net_doping_per_cm3": [1e+18, 1e+19, 1e+20, 1e+21], "seebeck_coefficient_microvolt_per_K": {"300 K": [752, 554, 357, 169], "600 K": [818, 620, 422, 224], "900 K": [844, 646, 447, 248]}, "seebeck_coefficient_with_scattering_by_density_of_states_microvolt_per_K": {"300 K": [691, 493, 296, 116], "600 K": [796, 598, 400, 210], "900 K": [854, 656, 458, 264]}, "seebeck_coefficient_by_axis_microvolt_per_K": {"a": {"300 K": [764, 566, 370, 193], "600 K": [853, 655, 457, 261], "900 K": [873, 675, 476, 277]}, "b": {"300 K": [745, 546, 348, 155], "600 K": [795, 597, 398, 198], "900 K": [822, 624, 425, 225]}, "c": {"300 K": [null, null, null, null], "600 K": [null, null, null, null], "900 K": [null, null, null, null]}}, "conductivity_over_relaxation_time_1e18_per_ohm_m_s": {"300 K": [0.0036, 0.036, 0.35, 3.1], "600 K": [0.0021, 0.021, 0.21, 1.9], "900 K": [0.0015, 0.015, 0.15, 1.4]}, "conductivity_over_relaxation_time_by_axis_1e18_per_ohm_m_s": {"a": {"300 K": [0.0031, 0.031, 0.3, 2.7], "600 K": [0.0023, 0.023, 0.23, 2.2], "900 K": [0.0019, 0.019, 0.19, 1.9]}, "b": {"300 K": [0.0048, 0.048, 0.47, 4.1], "600 K": [0.0025, 0.025, 0.25, 2.2], "900 K": [0.0016, 0.016, 0.16, 1.5]}, "c": {"300 K": [null, null, null, null], "600 K": [null, null, null, null], "900 K": [null, null, null, null]}}, "fermi_level_below_the_valence_band_top_eV": {"300 K": [-0.17, -0.11, -0.05, 0.02], "600 K": [-0.4, -0.28, -0.16, -0.04], "900 K": [-0.64, -0.47, -0.29, -0.1]}, "conductivity_mass_in_electron_masses": {"300 K": [7.9, 7.9, 8.0, 9.2], "600 K": [13, 13, 13, 14], "900 K": [18, 18, 18, 19]}, "seebeck_mass_in_electron_masses": {"300 K": [7.4, 7.4, 7.4, 7.3], "600 K": [6.2, 6.2, 6.2, 5.9], "900 K": [5.0, 5.0, 5.0, 4.8]}, "highest_power_factor_over_relaxation_time_1e10_W_per_m_K2_s": {"300 K": 8.8, "600 K": 9.8, "900 K": 8.9}, "doping_at_that_power_factor_per_cm3": {"300 K": 9e+20, "600 K": 1e+21, "900 K": 1e+21}, "seebeck_coefficient_at_that_power_factor_microvolt_per_K": {"300 K": 175, "600 K": 224, "900 K": 248}, "gap_of_these_bands_eV": 5.6}, "ground_state": {"method": "r²SCAN", "program": "dft", "energy_above_hull_meV_per_atom": 13, "magnetic_order": "none"}, "notes_on_the_results": {"notes": ["The holes are so heavy that they may hop rather than move in bands, which the calculation assumes.", "The bands have a gap of 5.60 eV, against a gap of 5.60 eV without spin–orbit coupling.", "The sums count the calculated bands' states within 1.2 eV of the band edges, with BoltzTraP2's limit on the Fermi function's argument (fd._FD_XMAX) set to 60. For the second set, our script finds the mean squared velocity at each energy in bins of 0.005 meV, on up to eight randomly shifted k-meshes.", "BoltzTraP2 interpolated the bands from 423 k-points that symmetry leaves distinct, and misses further points near the edges by about 1 meV. The crystal's lattice planes lie up to 13.2 Å apart, so each k-point near a band edge was put on a line of 16 across the zone, at right angles to those planes. As a check, the sums were repeated with lines of half as many, and with a Fourier series that is smoother from one line to the next, each time with other random shifts. That changes the given tables of Seebeck coefficients and conductivities by 2% or less, with a coefficient's size taken as at least 86 μV/K and at most 500. Any that it changes by over 5%, or doesn't give, is null, as is an axis's coefficient wherever its conductivity is. So is any mass or power factor that rests on one, or itself changes by over 10%, or whose best doping isn't settled.", "The highest power factor is sought among the dopings of 10¹⁷ to 10²¹ per cm³ that give the coefficient the carriers' own sign, and leave the Fermi level within 0.5 eV of the gap. At 600 and 900 K it is still rising at one of those limits.", "The remaining notes are on the crystal's structure and ground state.", "The crystal lies 13 meV per atom above another structure of this formula, one from the Materials Project in space group P2_1/c."]}, "run_times": {"this_property": ["r²SCAN+SOC single point with band energies, 3 runs (20 atoms, 24 k-points): from 18 s (bands at 30 k-points) to 39 s (bands at 75 k-points) on 16 vCPUs, summing to 83 s.", "r²SCAN+SOC single point with band energies, 2 runs (20 atoms, 24 k-points, bands at 165 k-points): 2.8 to 3.3 min each on 16 vCPUs (Intel Xeon).", "BoltzTraP2, band interpolation and Boltzmann transport, 3 runs (20 atoms, 14 bands): from 23 s (227 irreducible k-points) to 31 s (423 irreducible k-points) on 4 vCPUs (AMD EPYC), summing to 79 s.", "Together these used 2.1 vCPU-hours."]}}